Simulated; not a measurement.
{"formula": "Zr5RhCu4", "space_group": "P4/mmm", "property": "electric field gradients and quadrupole couplings", "method": {"name": "r²SCAN", "program": "dft", "known_error": "In our tests on 74 crystals, none a known magnet or with a U, 83 quadrupole couplings lay typically 10% from the measured ones, but small ones can be far off, and in four salts with nearly degenerate d orbitals Fe's Mössbauer splittings were mostly 1.6 to 3 times too large."}, "notes": ["The gradients are for atoms at rest. Vzz is the tensor's principal value of largest size. A coupling is the size of eQVzz/h, for the isotope's tabulated quadrupole moment Q (Stone, IAEA, INDC(NDS)-0833, 2021). A site's number counts its element's sites in the structure's order.", "The gradients are those of the magnetic state, whose order, uneven filling of the orbitals or slight distortion can give a site a gradient or an asymmetry that the structure's symmetry forbids. Where it makes a site's atoms differ, the largest is given. An NQR line leaves out the hyperfine field of that order, which would split it.", "The remaining notes are on the crystal's structure and ground state.", "r²SCAN can give a metal moments that are too large, or that the real one lacks, and can choose the wrong order."], "caution": "Some of these results are doubtful; see the notes after them.", "values": {"sites": {"Zr1": {"Vzz_1e21_V_per_m2": 1.17, "asymmetry": 0.0, "isotope": "91Zr", "quadrupole_coupling_size_MHz": 4.97, "highest_NQR_line_MHz": 1.49}, "Zr2": {"Vzz_1e21_V_per_m2": 0.47, "asymmetry": 0.0, "isotope": "91Zr", "quadrupole_coupling_size_MHz": 1.99, "highest_NQR_line_MHz": 0.597}, "Zr3": {"Vzz_1e21_V_per_m2": 0.44, "asymmetry": 0.0, "isotope": "91Zr", "quadrupole_coupling_size_MHz": 1.89, "highest_NQR_line_MHz": 0.568}, "Rh": {"Vzz_1e21_V_per_m2": -3.6, "asymmetry": 0.0}, "Cu1": {"Vzz_1e21_V_per_m2": 0.04, "asymmetry": 0.0, "Vzz_axis": "along c", "isotope": "63Cu", "quadrupole_coupling_size_MHz": 0.216, "highest_NQR_line_MHz": 0.108}, "Cu2": {"Vzz_1e21_V_per_m2": 1.43, "asymmetry": 0.0, "Vzz_axis": "along c", "isotope": "63Cu", "quadrupole_coupling_size_MHz": 7.63, "highest_NQR_line_MHz": 3.81}}}, "structure": {"cell": {"a": 3.292, "c": 16.06}, "sites": [["Zr", "1a", 0, 0, 0], ["Zr", "2g", 0, 0, 0.2007], ["Zr", "2g", 0, 0, 0.3998], ["Rh", "1d", 0.5, 0.5, 0.5], ["Cu", "2h", 0.5, 0.5, 0.0991], ["Cu", "2h", 0.5, 0.5, 0.3015]], "relaxed_in": "r²SCAN", "starting_structure": "a calculated one from the Alexandria database"}, "ground_state": {"method": "r²SCAN", "program": "dft", "energy_above_hull_meV_per_atom": 59, "magnetic_order": "antiferromagnetic", "kind_of_order_is_decided_in_this_method": false}, "notes_on_the_results": {"notes": ["At Cu1, a coarser mesh of k-points changes the gradient by 29%.", "By Löwdin's projections, Cu1's d orbitals hold 9.65 electrons, and dxy + dx²−y² − (dxz + dyz)/2 − dz² is 0.00, with z along the axis of Vzz; Cu2's d orbitals hold 9.65 electrons, and dxy + dx²−y² − (dxz + dyz)/2 − dz² is 0.00, with z along the axis of Vzz. These counts move charge from anions to cations, so they compare only between sites with like neighbours, and to about 0.03 electron. A positive imbalance makes Vzz more positive, but uneven p orbitals, which aren't counted, often outweigh it.", "At Zr1, Zr2, Zr3 and Rh, a coarser mesh of k-points may change the gradient by up to a quarter, or by 0.04 × 10²¹ V/m² where it is small.", "The remaining notes are on the crystal's structure and ground state.", "The magnetic order is undecided, since the lowest states are too close to rank with confidence."]}, "run_times": {"this_property": ["r²SCAN single point with electric field gradients, 2 runs (20 atoms, spin-polarised): 60 s (242 k-points) and 1.8 min (578 k-points) on 16 vCPUs (AMD EPYC).", "r²SCAN single point (20 atoms, 242 k-points, spin-polarised): 58 s on 16 vCPUs (AMD EPYC).", "Together these used 60 vCPU-minutes."]}}